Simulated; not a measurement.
{"formula": "CaPt(BO3)2", "space_group": "R-3", "property": "band gap", "method": {"name": "HSE06, without phonons or spin–orbit coupling, but for the values that name the coupling", "program": "dft", "known_error": "We have no test on such crystals, and in our tests on nine compounds of Pd, Pt or Ir without moments, none an oxide, fluoride or chloride, HSE06 missed the measured gap by 0.3 eV on average, either way."}, "notes": ["If this gap lies between the filled and the empty d levels of Pt, excitations within that shell can absorb light far below it.", "The change that spin–orbit coupling makes to the gap is from HSE06 made self-consistent with it.", "Coordinates of k are in the reciprocal axes of the conventional cell."], "values": {"band_gap_eV": 4.08, "gap_type": "indirect", "valence_top_at": "zone-boundary point k = (0.5, 0, 0.5)", "conduction_bottom_at": "zone-boundary point k = (0, 0.5, 1)", "least_direct_gap_eV": 4.27, "least_direct_gap_at": "zone-boundary point k = (0, 0.5, 1)", "band_gap_with_spin_orbit_eV": 4.09, "least_direct_gap_with_spin_orbit_eV": 4.25}, "structure": {"cell": {"a": 4.793, "c": 16.033}, "sites": [["Ca", "3a", 0, 0, 0], ["Pt", "3b", 0, 0, 0.5], ["B", "6c", 0, 0, 0.2349], ["O", "18f", 0.0266, 0.2989, 0.2397]], "relaxed_in": "r²SCAN", "starting_structure": "a calculated one, made by putting other elements into a structure from the Materials Project or the Crystallography Open Database and relaxing it with the learned potential PET-OMat"}, "ground_state": {"method": "r²SCAN", "program": "dft", "energy_above_hull_meV_per_atom": 10, "band_gap_eV": 2.73, "band_gap_with_spin_orbit_eV": 2.72, "magnetic_order": "none"}, "run_times": {"this_property": ["HSE06 single point with band energies, 2 runs (10 atoms): 9 s (36 k-points, bands at 1 k-point) and 17 s (98 k-points, bands at 3 k-points) on 16 vCPUs (AMD EPYC).", "HSE06+SOC single point with band energies (10 atoms, 36 k-points, bands at 1 k-point): 47 s on 16 vCPUs (AMD EPYC).", "Together these used 19 vCPU-minutes."]}}